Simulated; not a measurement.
{"property": "capture of carriers at a defect's level", "host": "rock-salt MgO", "formula": "MgO", "space_group": "Fm-3m", "defect": "Hg on a site of Mg", "symbol": "Hg_Mg", "level": "(+1/0)", "series": ["Capture at the levels of Hg_Mg in rock-salt MgO", "Capture at the (+1/0) level of Hg_Mg in rock-salt MgO, alone and with a neighbouring defect", "Capture at the (+1/0) level of defects on a site of Mg in rock-salt MgO", "Capture at the (+1/0) level of Hg on a cation's site, in several hosts"], "method": "Every value is calculated by DFT, and not measured, in our plane-wave PAW DFT code. Each is under its method's name: the screened hybrid HSE06; DD-r²SCAN, which is r²SCAN with a share of 1/ε∞ = 0.333 of unscreened exact exchange; the middle-range hybrid HISS; or plain r²SCAN, whose gap is too narrow. The cell has 160 sites, on r²SCAN's lattice, with one mean-value k-point and smooth cutoffs centred on 510 eV (HSE06 and HISS) and 540 eV (DD-r²SCAN and r²SCAN). Each charge's start came from a search of many sites, shapes and spins in r²SCAN and HSE06. HSE06 relaxed those starts. To find two states that a downhill path joins, one charge's structure is then given the other charge and relaxed. Each method relaxed both states at those spins, and followed each along the line through the minima, with closed shells kept unpolarised. Lower electronic states were searched for at both minima's structures, and not at the other points. The points take a looser SCF tolerance than the default, which moved a test's energy by under 0.2 meV. Where the carrier leaves its orbital on the defect, the difference of the two curves is extended as a straight line. Levels have Kumagai and Oba's correction (Phys. Rev. B 89, 195205), and count from that method's own band edges. The ions beyond the cell are added, as a second vibration that a point charge displaces, to the relaxation energies, Huang–Rhys factors, light, barriers and cross-sections. Cross-sections follow Alkauskas, Yan and Van de Walle (Phys. Rev. B 90, 075202), on each method's anharmonic curves. All take HSE06's electron–phonon coupling with the bands within 26 meV of the edge, uncorrected for the cell's charge, and a point charge's Sommerfeld factor at HSE06's harmonic mean mass. That analysis is by our own code. There is no spin–orbit coupling, dispersion term, vibrational entropy or narrowing of the gap by vibrations.", "lab_check": {"result": "This kind missed most of the marks that were set before it was compared with measurements. Only its levels passed. The figures are HSE06's, mostly for Si, Ge and GaN, and no gate oxide or silicon nitride was checked.", "levels": "Passed in HSE06 and DD-r²SCAN, and missed in the other two. 55 of 57 were found, and missed by 0.13 eV on average (10% of the gap), and by up to 0.67. DD-r²SCAN's missed by 0.13, HISS's by 0.18 and r²SCAN's by 0.28. Differences within a host missed by 0.14 eV, which is 90% of their mean size, though those over 0.2 eV had the right sign in 93% of pairs. The only three in oxides (Ga₂O₃ and ZnO) were all about 0.4 eV too shallow (34 to 71% of their depth). HSE06's gaps of GaN and AlN are 8% too narrow, and the other hybrids' 5 to 16% too wide. Oxides' gaps may be further off.", "relaxation_energies": "Missed. 20 were too large by 0.17 eV on average (53% of the measured mean), as an offset and not a factor, and the other hybrids' were larger still. In GaN about 0.07 eV of that comes from how the measured ones are defined. Changes within a host were good to 28%, and those over 0.1 eV had the right sign in 96% of pairs. Ten phonon energies were 37% too low, largely as they leave out the ions beyond the cell.", "light": "Missed. All 16 energies were too low, by 0.45 eV on average (17%; DD-r²SCAN's missed by 12% and HISS's by 11%) and by up to 1.3 in ZnO, though changes over 0.2 eV within a host all had the right sign. Ten widths in GaN were within 11% on average, but their order was unreliable.", "cross_sections": "Missed badly. 30 of 44 got a value. The 16 that release under three times their relaxation energy were off by a median factor of 10, and by up to 10⁵. The other 14 were off by a median factor of about 6,000, and by up to 10¹⁰ or more, nearly all too low, as were all 7 at attractive centres.", "barriers": "Missed. The cross-sections' own had a value for only 11, which missed by 0.02 eV on average, or as much as their size. Of the 16 classical barriers on the curves, 8 were under 0.1 eV, and the rest were 0.12 to 2.3 eV. So a high barrier or a small cross-section here doesn't show that the real capture is slow."}, "known_error": "A random sample, of 69 levels of 25 defects, was repeated in HSE06 in a cell about twice as large, at one k-point. In gaps over 2 eV the levels moved by 0.3% of the gap on average, the relaxation energies by 1.5% of their mean and the barriers by 5% of theirs. In narrower gaps those were 1.3%, 7% and 27%, the last mostly in a few cases. Cross-sections typically moved under twofold, but at worst by over 10⁵ (in Ge). By the later, fuller set of those repeats, about one in nine distances between the minima, and one in seven Huang–Rhys factors, moved by 10% or more. Searching 26 crossings in all coordinates changed their barriers by about 20% of their mean, and lowered 5 by over 0.1 eV. In a small cell, VASP's HSE06 repeated 172 sums of the two relaxation energies to 0.3% of their mean in the wider gaps, and to 0.5% in the narrower. In one more it ended in another electronic state, and was 55% higher. A barrier that rests on an extended curve is rough. Searching 47 defects again, with three times the random moves, found a state that was over 0.1 eV lower at 5 of their 154 stable charges (3%), all in oxides.", "definitions": "Q is the mass-weighted distance along the straight line from the higher charge's minimum (x = 0) to the lower's (x = 1). A charge's relaxation energy is its energy at the other's structure above its own minimum. Its phonon energy is from the cell's curvature along Q about that minimum, and its Huang–Rhys factor counts the phonons in its relaxation. A barrier on the curves is the least classical energy at which the two states meet, with the carrier at its band's edge. Tunnelling or a crossing off the line can make a real activation energy far lower, and a repulsive centre's field adds to it. Marcus's is (released − λ)²/4λ, for the mean relaxation energy λ, where the two are within twofold. A capture is inverted if it releases more than the final charge's relaxation energy. Light's energies are vertical ones, between the level and that band's edge. They're given where they lie in the gap and both charges keep the carrier on the defect, and don't show that it glows. A width is at half height, for a Gaussian. It takes one vibration along the line for all those in the cell, and so is narrower than they would give wherever soft and stiff ones both take part. A cross-section is for direct capture by many phonons alone, into one final structure, and is the coefficient over √(3kT/m), with the density-of-states mass. It leaves out capture through excited or hydrogen-like states, other vibrations, Auger capture and light, so a real one can be far larger. The carrier is taken to be in its band, though many oxides trap holes by themselves. A host's atom between the sites, with an empty site beside it, has sometimes just swung aside by about 1 Å, with its bonds whole. A small v is a vacancy.", "band_gap_eV": {"HSE06": 6.54, "DD-r²SCAN": 8.62, "HISS": 7.81, "r²SCAN": 5.69}, "level_above_valence_band_eV": {"HSE06": 1.01, "DD-r²SCAN": 1.89, "HISS": 1.43, "r²SCAN": 0.48}, "distance_between_the_minima_u½Å": {"HSE06": 1.23, "DD-r²SCAN": 1.33, "HISS": 1.35, "r²SCAN": 1.08}, "longest_move_of_an_atom_Å": {"HSE06": 0.11, "DD-r²SCAN": 0.12, "HISS": 0.12, "r²SCAN": 0.1}, "part_of_each_relaxation_energy_from_ions_beyond_the_cell_eV": 0.42, "states": [{"charge": 1, "net_spin_μB": 1, "structure_in_HSE06": "One Hg lies on a 6-fold site of Mg, with 6 O at 2.16 to 2.29 Å.", "relaxation_is_a_rough_one_from_an_extended_curve_in": "r²SCAN", "relaxation_energy_eV": {"HSE06": 0.98, "DD-r²SCAN": 1.09, "HISS": 1.11, "r²SCAN": 0.82}, "phonon_energy_meV": {"HSE06": 58, "DD-r²SCAN": 58, "HISS": 58, "r²SCAN": 56}, "Huang_Rhys_factor": {"HSE06": 14.0, "DD-r²SCAN": 16.0, "HISS": 17.0, "r²SCAN": 12.0}}, {"charge": 0, "net_spin_μB": 0, "structure_in_HSE06": "One Hg lies on a 6-fold site of Mg, with 6 O at 2.27 Å.", "relaxation_energy_eV": {"HSE06": 1.13, "DD-r²SCAN": 1.25, "HISS": 1.28, "r²SCAN": 0.99}, "phonon_energy_meV": {"HSE06": 63, "DD-r²SCAN": 62, "HISS": 62, "r²SCAN": 64}, "Huang_Rhys_factor": {"HSE06": 16.0, "DD-r²SCAN": 18.0, "HISS": 19.0, "r²SCAN": 14.0}}], "electron_capture": {"reaction": "Hg_Mg(+1) + e⁻ → Hg_Mg(0)", "centre": "attractive", "energy_released_eV": {"HSE06": 5.53, "DD-r²SCAN": 6.74, "HISS": 6.38, "r²SCAN": 5.21}, "barrier_on_the_curves_eV": {"HSE06": "over 2.5", "DD-r²SCAN": "over 2.5", "HISS": "over 2.5", "r²SCAN": "over 2.5"}, "Marcus's_barrier_eV": {"HSE06": "over 2.5", "DD-r²SCAN": "over 2.5", "HISS": "over 2.5", "r²SCAN": "over 2.5"}, "emitted_light_eV": {"HSE06": 4.4, "DD-r²SCAN": 5.49, "HISS": 5.09, "r²SCAN": 4.22}, "its_width_at_0_K_eV": {"HSE06": 0.7, "DD-r²SCAN": 0.73, "HISS": 0.74, "r²SCAN": 0.67}, "absorbed_light_that_frees_the_carrier_eV": {"HSE06": 6.51, "DD-r²SCAN": 7.82, "HISS": 7.49}, "doubts_on_the_cross_section": "In HSE06 the capture releases over three times its relaxation energy, where one vibration gives far too little, and other routes usually take over. The coupling is that of one of several orbitals of nearly the same energy, so the carrier's own may differ. An attractive centre often captures much faster through its hydrogen-like states.", "direct_multiphonon_cross_section_at_300_K_cm²": {"HSE06": "under 1e-24", "DD-r²SCAN": "under 1e-24", "HISS": "under 1e-24", "r²SCAN": "under 1e-24"}, "in_HSE06": {"coupling_eV_per_u½Å": 0.082, "coupling_taken_at": "Hg_Mg(0)", "Sommerfeld_factor_at_300_K": 9.9}}, "hole_capture": {"reaction": "Hg_Mg(0) + h⁺ → Hg_Mg(+1)", "centre": "neutral", "energy_released_eV": {"HSE06": 1.01, "DD-r²SCAN": 1.89, "HISS": 1.43, "r²SCAN": 0.48}, "barrier_rests_on_an_extended_curve_in": "HISS and r²SCAN", "barrier_on_the_curves_eV": {"HSE06": 0.0, "HISS": 0.03, "r²SCAN": 0.04}, "Marcus's_barrier_eV": {"HSE06": 0.0, "DD-r²SCAN": 0.11, "HISS": 0.01, "r²SCAN": 0.05}, "emitted_light_eV": {"DD-r²SCAN": 0.8, "HISS": 0.32}, "its_width_at_0_K_eV": {"DD-r²SCAN": 0.62}, "absorbed_light_that_frees_the_carrier_eV": {"HSE06": 2.14, "DD-r²SCAN": 3.14, "HISS": 2.72, "r²SCAN": 1.48}, "doubts_on_the_cross_section": "The coupling along the line is very weak, as it is where symmetry forbids it, so other vibrations, or a band just past the edge, may carry the capture.", "direct_multiphonon_cross_section_at_300_K_cm²": {"HSE06": 3e-18, "DD-r²SCAN": 1.4e-19, "HISS": 2.1e-18, "r²SCAN": 7.8e-19}, "its_range_among_the_hybrids_in_decades": 1.3, "in_HSE06": {"coupling_eV_per_u½Å": 0.0008, "coupling_taken_at": "Hg_Mg(+1)", "Sommerfeld_factor_at_300_K": 1.0, "coefficient_at_300_K_cm³_per_s": 2.4e-11, "cross_section_cm²": {"150 K": 4.5e-18, "450 K": 2.3e-18}, "its_activation_energy_near_300_K_eV": -0.02}}, "agreement_between_methods": {"the_level_lies": {"in the gap's lower half": "HSE06, DD-r²SCAN, HISS and r²SCAN"}, "the_lower_barrier_on_the_curves_is": {"the hole's": "HSE06, DD-r²SCAN, HISS and r²SCAN"}, "the_electron's_capture_is": {"inverted": "HSE06, DD-r²SCAN, HISS and r²SCAN"}, "the_hole's_capture_is": {"inverted": "HSE06, DD-r²SCAN and HISS", "not inverted": "r²SCAN"}, "range_of_λ_among_the_hybrids_as_percent_of_its_mean": 13}, "atoms_in_HSE06": {"orbital_that_takes_the_carrier": "By Löwdin's projections at x = 0.5 and one k-point, which can make like atoms differ, it has 21% on Hg1 (mostly d), 17% on O2 (mostly p), 17% on O1 (mostly p), 17% on O4 (mostly p) and 17% on O3 (mostly p), and 1% on the half of the atoms that is furthest from the defect.", "bonds_and_near_distances_that_change_most_Å_from_+1_to_0": ["Mg4–O2 2.102 → 1.990", "O1–Mg1 2.102 → 1.990", "O1–Hg1 2.158 → 2.268", "O2–Hg1 2.158 → 2.268", "Mg2–O3 2.099 → 1.989", "Mg3–O4 2.099 → 1.989"], "columns": "atom | place at x = 0, in Å from the defect's middle | move to x = 1, in Å | moments at x = 0 and 1, in μB | Bader charges likewise", "nearest_atoms": ["Hg1 | 0.00 0.00 0.00 | 0.00 0.00 0.00 | 0.24 0.00 | 1.17 0.95", "O1 | 0.00 -2.16 0.00 | 0.00 -0.11 0.00 | 0.18 0.00 | -1.47 -1.61", "O2 | 0.00 2.16 0.00 | 0.00 0.11 0.00 | 0.18 0.00 | -1.47 -1.61", "O3 | -2.16 0.00 0.00 | -0.11 0.00 0.00 | 0.17 0.00 | -1.47 -1.61", "O4 | 2.16 0.00 0.00 | 0.11 0.00 0.00 | 0.17 0.00 | -1.47 -1.61", "O5 | 0.00 0.00 2.29 | 0.00 0.00 -0.02 | -0.02 0.00 | -1.62 -1.61", "O6 | 0.00 0.00 -2.29 | 0.00 0.00 0.02 | -0.02 0.00 | -1.62 -1.61", "Mg1 | 0.00 -4.26 0.00 | 0.00 0.00 0.00 | 0.01 0.00 | 1.74 1.74", "Mg2 | -4.26 0.00 0.00 | 0.00 0.00 0.00 | 0.01 0.00 | 1.74 1.74", "Mg3 | 4.26 0.00 0.00 | 0.00 0.00 0.00 | 0.01 0.00 | 1.74 1.74", "Mg4 | 0.00 4.26 0.00 | 0.00 0.00 0.00 | 0.01 0.00 | 1.74 1.74"]}, "curves_in_HSE06": {"columns": "x | Q in u½Å | the cell's energy in eV above its own minimum, of Hg_Mg(+1) | of Hg_Mg(0). Brackets mark a point that the curve leaves out, as one charge's electrons are changing their state there or before it, and a dash one that wasn't obtained.", "points": ["-1.94 | -2.37 | 2.624 | 6.640", "-1.46 | -1.78 | 1.419 | 4.534", "-0.98 | -1.20 | 0.615 | 2.880", "-0.49 | -0.60 | 0.149 | 1.603", "0.00 | 0.00 | 0.000 | 0.711", "0.25 | 0.31 | 0.036 | 0.398", "0.50 | 0.61 | 0.144 | 0.176", "0.75 | 0.92 | 0.318 | 0.044", "1.00 | 1.23 | 0.555 | 0.000", "1.45 | 1.77 | 1.117 | 0.140", "1.92 | 2.36 | (1.666) | 0.603", "2.40 | 2.94 | – | 1.408", "2.89 | 3.54 | – | 2.615"]}, "host_crystal": {"primitive_cell_Å": ["2.1019 -2.1019 0.0000", "-2.1019 0.0000 -2.1019", "2.1019 2.1019 0.0000"], "supercell_matrix": [[1, 4, 5], [-1, -2, 3], [3, -2, -1]], "nearest_image_Å": 12.6, "means_over_directions_in_r²SCAN": {"optical_permittivity": 3.01, "static_permittivity": 9.8, "mean_longitudinal_optical_phonon_meV": 89}, "masses_of_one_band_and_valley_in_HSE06": {"electron": {"density_of_states": 0.36, "harmonic_mean": 0.36}, "hole": {"density_of_states": 2.3, "harmonic_mean": 0.86}}}, "run_times": ["HSE06 relaxation and search for lower electronic states in our DFT code, 3 runs (160 atoms): 18 to 22 s each on one H100.", "HSE06 in our DFT code: both charges' relaxations, the points of both curves, and the searches for lower electronic states (160 atoms): 169 s on one H100.", "HSE06 relaxation of the perfect supercell, and band edges in the primitive cell, in our DFT code (160 atoms): 14 s on one H200.", "HSE06 electron–phonon couplings with the band edges in our DFT code (160 atoms): 133 s on one H100.", "DD-r²SCAN in our DFT code: both charges' relaxations, the points of both curves, and the searches for lower electronic states (160 atoms): 241 s on one H100.", "DD-r²SCAN relaxation of the perfect supercell, and band edges in the primitive cell, in our DFT code (160 atoms): 20 s on one H200.", "HISS in our DFT code: both charges' relaxations, the points of both curves, and the searches for lower electronic states (160 atoms): 206 s on one H100.", "HISS relaxation of the perfect supercell, and band edges in the primitive cell, in our DFT code (160 atoms): 35 s on one H200.", "r²SCAN in our DFT code: both charges' relaxations, the points of both curves, and the searches for lower electronic states (160 atoms): 635 s on 32 vCPUs (AMD EPYC 9755).", "r²SCAN relaxation of the perfect supercell, and band edges in the primitive cell, in our DFT code (160 atoms): 13 s on 32 vCPUs (AMD EPYC)."]}